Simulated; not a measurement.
{"formula": "Nb2WSeS5", "space_group": "Cm", "property": "optical response and colour of a metal", "method": {"name": "r²SCAN+rVV10", "program": "dft", "known_error": "In our tests on 21 metals, its reflectance near 633 nm missed the measured one by 4 percentage points in the median, but by 19 to 28 in copper, TiN and AuAl₂, and in an earlier test by 38 in VN."}, "notes": ["The spectrum is that of independent particles, without local fields or spin–orbit coupling. The free electrons' damping isn't calculated, but taken as 0.1 eV. The transitions between bands are smeared by 0.1 eV, and their lifetimes, which would smooth peaks and dips, are left out.", "A reflectance is a flat surface's at normal incidence, and the colour is that of its mirror reflection in daylight. They and ε are means over polarisations. The film is free-standing and has that mean ε, and the sunlight is AM1.5G. The sphere is far smaller than the wavelength, and a value for a range is a mean over photon energy.", "Local fields would change ε most for light polarised perpendicular to its layers.", "The lowest plasmon is taken as the first energy at which ε₁ rises through zero with an ε₂ under 2, or under 5 if that zero is sharp. The strongest peak of energy loss can lie far higher."], "values": {"unscreened_plasma_energy_of_free_electrons_eV": 2.73, "least_unscreened_plasma_energy_over_polarisations_eV": 0.41, "polarisation_of_plasmon_and_onset": "in the direction in which the crystal conducts best", "lowest_plasmon_eV": 1.04, "interband_onset_eV": null, "width_of_clear_window_above_plasmon_eV": 1.04, "reflectance_percent": {"450 nm": 38, "550 nm": 30, "633 nm": 27, "650 nm": 26}, "permittivity_at_633_nm": {"ε1": 10, "ε2": 0.98}, "interband_ε2": {"0.5 eV": 9.9, "0.75 eV": 7.5, "1 eV": 1.3, "1.25 eV": 0.64, "1.5 eV": 0.58, "2 eV": 0.94, "3 eV": 12, "5 eV": 12}, "colour_CIELAB": {"L*": 62, "a*": -1, "b*": -10, "C*": 10}, "sunlight_absorbed_by_an_opaque_piece_percent": 68, "daylight_through_a_10_nm_film_percent": 65, "width_of_hyperbolic_range_eV": 0.26, "absorption_of_a_small_sphere_in_water_um2_per_um3": {"400 to 700 nm": 3.0, "700 to 1350 nm": 5.6}, "mean_interband_ε2_from_800_to_2500_nm": 3.9}, "structure": {"cell": {"a": 5.739, "b": 9.914, "c": 6.439, "beta": 106.83}, "sites": [["Nb", "4b", 0, 0.1681, 0], ["W", "2a", 0.4927, 0, 0.9992], ["Se", "2a", 0.7335, 0, 0.723], ["S", "2a", 0.9011, 0, 0.2434], ["S", "4b", 0.2527, 0.1631, 0.7492], ["S", "4b", 0.4163, 0.163, 0.2508]], "relaxed_in": "r²SCAN+rVV10", "starting_structure": "a calculated one, made by putting other elements into a structure from the Materials Project or the Crystallography Open Database and relaxing it with the learned potential PET-OMat"}, "ground_state": {"method": "r²SCAN+rVV10", "program": "dft", "energy_above_hull_meV_per_atom": 31, "magnetic_order": "none"}, "notes_on_the_results": {"notes": ["The free electrons' plasma energy is 2.73 eV (3.4 along a, 3.3 along b and 0.4 perpendicular to the ab plane). The plasmon is given for light polarised in the direction in which the crystal conducts best. With the transitions between bands, the lowest plasmon lies at 1.04 eV, where that polarisation's ε₁ rises through zero and ε₂, with the free electrons' part, is 1.4.", "Up to 8 eV, the mean ε₂ of the transitions between bands has local peaks of 13 at 0.6 eV, 13 at 3.2 eV and 12 at 5.2 eV. For light polarised in the direction in which the crystal conducts best, the ε₂ of the transitions between bands is already over 1 at 0.3 eV, the lowest energy that is looked at, so no onset is given. But it falls under 1 higher up. Counting only energies below 5 eV, it stays there longest from 0.78 eV, and that stretch ends at 2.09 eV. It stays under 1 from the plasmon up to 2.09 eV, which is a clear window of 1.04 eV.", "At 633 nm, depending on the polarisation, the reflectance runs from 22 to 29%, a contrast of 7 points.", "Between 0.5 and 5 eV, a small sphere of it in water absorbs with its most prominent peak at 0.92 eV, where its cross-section for each volume is 41 μm² per μm³ and ε is −3.4 + 1.9i for the polarisation that absorbs most. The sphere's plasmon needs ε₁ near −3.5 and a small ε₂.", "From 0.3 eV, the lowest energy that is looked at, to 0.56 eV the crystal is hyperbolic: ε₁ is negative for one polarisation and positive for another, and in both larger in size than ε₂. The loss matters least at 0.36 eV, where ε is −72 + 28i along a and 23 + 6.9i perpendicular to the ab plane. Its upper end is set by the positive ε₁, and just beyond it ε is 25 + 26i perpendicular to the ab plane."]}, "run_times": {"this_property": ["r²SCAN+rVV10 single point with independent-particle optics (9 atoms, 360 k-points, 66 empty bands, k·p interpolation between the k-points): 14 min on 16 vCPUs (AMD EPYC)."]}}